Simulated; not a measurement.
{"formula": "ScMnPd6", "space_group": "P4/mmm", "property": "Bader charges", "method": {"name": "r²SCAN, with Bader's analysis of the density", "program": "our DFT code", "known_error": "In our tests on over 100 crystals, our DFT code's and VASP's mean charges of an element differed by 0.01 e in the median, and by about 0.3 e at most, in perchlorates, where our DFT code's match a calculation with all the electrons."}, "notes": ["Sites are numbered by element in the order of the structure's list, and are given only where an element's atoms differ by 0.05 e or more.", "A Bader charge is not an oxidation state: in a salt it's usually smaller, and in an alloy it also counts how the atoms share the space.", "Our own script averages the atoms' charges, and gives any maximum of the density on a bond between two like atoms of a non-metal or metalloid to those atoms.", "Electrons between the atoms, as in an electride, count as an atom's unless the density has a maximum there.", "The remaining notes are on the crystal's structure and ground state.", "r²SCAN can give a metal moments that are too large, or that the real one lacks, and can choose the wrong order."], "caution": "The crystal's structure or ground state is in some doubt; see the notes after the results.", "values": {"mean_charges_e": {"Sc": 1.67, "Mn": 0.96, "Pd": -0.44}, "charges_of_unlike_sites_e": {"Pd1": -0.54, "Pd2": -0.34, "Pd3": -0.44}, "mean_basin_volumes_Å3": {"Sc": 9.8, "Mn": 11.0, "Pd": 16.9}}, "structure": {"cell": {"a": 3.939, "c": 7.883}, "sites": [["Sc", "1a", 0, 0, 0], ["Mn", "1b", 0, 0, 0.5], ["Pd", "1c", 0.5, 0.5, 0], ["Pd", "1d", 0.5, 0.5, 0.5], ["Pd", "4i", 0, 0.5, 0.2539]], "relaxed_in": "r²SCAN", "starting_structure": "a calculated one from the Alexandria database"}, "ground_state": {"method": "r²SCAN", "program": "our DFT code", "energy_above_hull_meV_per_atom": 10, "magnetic_order": "antiferromagnetic", "kind_of_order_is_decided_in_this_method": false}, "notes_on_the_results": {"notes": ["The remaining notes are on the crystal's structure and ground state.", "The magnetic order is undecided, since the lowest states are too close to rank with confidence."]}, "run_times": {"this_property": ["Our DFT code, r²SCAN single point with Bader charges (16 atoms, 512 k-points, spin-polarised): 36 s on 16 vCPUs (AMD EPYC)."]}}